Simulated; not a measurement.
{"formula": "BaCuTeF", "space_group": "P4/nmm", "property": "Seebeck coefficient against doping and temperature", "of": {"carriers": "electrons"}, "method": {"name": "Boltzmann equation at a constant relaxation time, on r²SCAN's bands with spin–orbit coupling", "program": "The DFT code and BoltzTraP2 26.3.1", "known_error": "In our only tests with gaps over 1 eV in r²SCAN, on three oxides and TiCoSb, whose gaps reach 2.2 eV, it fell short of all 14 measured coefficients, typically by a third. Our checks add no k-points between the lines that a note describes, so a value can occasionally be off by several times what they show, above all where many bands cross near an edge, as in a supercell."}, "notes": ["Each mass is that of one parabolic band with as many electrons and the same conductivity or Seebeck coefficient.", "The values without an axis are for grains of all orientations side by side.", "While one sign of carrier conducts, the coefficient depends on how the relaxation time changes with energy, and not on its length. The second set of values has scattering in proportion to the density of states, which in doped crystals missed measurements by more, nearly always falling short, and sometimes had the wrong sign.", "The highest power factor is sought among the dopings of 10¹⁷ to 10²¹ per cm³ that give the coefficient the carriers' own sign, and leave the Fermi level within 0.5 eV of the gap.", "Doping only moves the Fermi level in the static crystal's bands, which is crude at 10²¹ per cm³. Phonon drag and polarons are left out, and whether the crystal can be so doped or so heated isn't calculated.", "The remaining notes are on the crystal's structure and ground state.", "r²SCAN puts Cu's and Ag's filled d levels too high, so such a compound's gap is typically 0.6 to 1.1 eV too narrow, and can close.", "With spin–orbit coupling a gap in r²SCAN is usually too narrow, so it needn't be nearer the real one than the gap without."], "caution": "Some of these results are doubtful; see the notes after them.", "values": {"net_doping_per_cm3": [1e+18, 1e+19, 1e+20, 1e+21], "seebeck_coefficient_microvolt_per_K": {"300 K": [-387, -198, -63, null], "600 K": [-478, -283, -112, null], "900 K": [-524, -332, -148, null]}, "seebeck_coefficient_with_scattering_by_density_of_states_microvolt_per_K": {"300 K": [-340, -155, -36, null], "600 K": [-427, -234, -78, null], "900 K": [-478, -284, -111, null]}, "seebeck_coefficient_by_axis_microvolt_per_K": {"a": {"300 K": [-387, -198, -64, null], "600 K": [-480, -285, -114, null], "900 K": [-526, -335, -151, null]}, "c": {"300 K": [-382, -192, -38, null], "600 K": [-455, -259, -74, null], "900 K": [-492, -295, -104, null]}}, "conductivity_over_relaxation_time_1e18_per_ohm_m_s": {"300 K": [0.082, 0.81, 7.5, null], "600 K": [0.078, 0.77, 7.2, null], "900 K": [0.074, 0.73, 6.9, null]}, "conductivity_over_relaxation_time_by_axis_1e18_per_ohm_m_s": {"a": {"300 K": [0.11, 1.1, 10, null], "600 K": [0.11, 1.1, 10, null], "900 K": [0.1, 1.0, 9.8, null]}, "c": {"300 K": [0.019, 0.19, 1.4, null], "600 K": [0.017, 0.16, 1.2, null], "900 K": [0.014, 0.13, 1.0, null]}}, "undoped_seebeck_coefficient_microvolt_per_K": {"600 K": -371, "900 K": -285}, "undoped_seebeck_coefficient_with_scattering_by_density_of_states_microvolt_per_K": {"600 K": -774, "900 K": -550}, "undoped_seebeck_coefficient_by_axis_microvolt_per_K": {"a": {"600 K": -338, "900 K": -266}, "c": {"600 K": -1006, "900 K": -694}}, "undoped_conductivity_over_relaxation_time_1e18_per_ohm_m_s": {"600 K": 0.00016, "900 K": 0.0088}, "undoped_conductivity_over_relaxation_time_by_axis_1e18_per_ohm_m_s": {"a": {"600 K": 0.00023, "900 K": 0.013}, "c": {"600 K": 2.4e-05, "900 K": 0.0012}}, "undoped_carriers_of_each_sign_per_cm3": {"600 K": 1400000000000000.0, "900 K": 8.6e+16}, "fermi_level_above_the_conduction_band_bottom_eV": {"300 K": [-0.05, 0.02, 0.17, null], "600 K": [-0.16, -0.03, 0.15, null], "900 K": [-0.29, -0.1, 0.13, null]}, "conductivity_mass_in_electron_masses": {"300 K": [0.34, 0.35, 0.38, null], "600 K": [0.36, 0.37, 0.39, null], "900 K": [0.38, 0.39, 0.41, null]}, "seebeck_mass_in_electron_masses": {"300 K": [0.44, 0.44, 0.46, null], "600 K": [0.44, 0.44, 0.44, null], "900 K": [0.44, 0.44, 0.43, null]}, "highest_power_factor_over_relaxation_time_1e10_W_per_m_K2_s": {"300 K": 3.5, "600 K": 9.4, "900 K": 15}, "doping_at_that_power_factor_per_cm3": {"300 K": 3e+19, "600 K": 6e+19, "900 K": 9e+19}, "seebeck_coefficient_at_that_power_factor_microvolt_per_K": {"300 K": -130, "600 K": -142, "900 K": -157}, "gap_of_these_bands_eV": 1.07}, "structure": {"origin_choice": 2, "cell": {"a": 4.422, "c": 9.415}, "sites": [["Ba", "2c", 0.25, 0.25, 0.3433], ["Cu", "2a", 0.75, 0.25, 0], ["Te", "2c", 0.25, 0.25, 0.8401], ["F", "2b", 0.75, 0.25, 0.5]], "relaxed_in": "r²SCAN", "starting_structure": "a calculated one from the Materials Project"}, "ground_state": {"method": "r²SCAN", "program": "dft", "energy_above_hull_meV_per_atom": 0, "magnetic_order": "none"}, "notes_on_the_results": {"notes": ["The bands have a gap of 1.07 eV, against a gap of 1.23 eV without spin–orbit coupling.", "Within 0.3 eV of their bottom, the conduction bands have minima at Γ (one valley).", "The sums count the calculated bands' states within 1.2 eV of the band edges, with BoltzTraP2's limit on the Fermi function's argument (fd._FD_XMAX) set to 60. For the second set, our script finds the mean squared velocity at each energy in bins of 0.005 meV, on up to eight randomly shifted k-meshes.", "BoltzTraP2 interpolated the bands from 302 k-points that symmetry leaves distinct, and misses further points near the edges by about 1 meV. The crystal's lattice planes lie up to 9.4 Å apart, so each k-point near a band edge was put on a line of 16 across the zone, at right angles to those planes. As a check, the sums were repeated with lines of half as many, and with a Fourier series that is smoother from one line to the next, each time with other random shifts. That changes the given tables of Seebeck coefficients and conductivities by 1% or less, with a coefficient's size taken as at least 86 μV/K and at most 500.", "The undoped values hang on the gap, and the coefficient above all on the assumption that electrons and holes have the same relaxation time. At 600 and 900 K they hold only for a perfect crystal, since a real one's defects can outnumber so few carriers. At 300 K so few carriers cross the gap that they aren't given.", "A null Seebeck coefficient at one doping is where the Fermi level would lie over 0.5 eV beyond the gap, which wasn't calculated."]}, "run_times": {"this_property": ["r²SCAN+SOC single point with band energies, 3 runs (8 atoms, 75 k-points): from 13 s (bands at 30 k-points) to 16 s (bands at 53 k-points) on 16 vCPUs (AMD EPYC), summing to 45 s.", "r²SCAN+SOC single point with band energies (8 atoms, 75 k-points, bands at 192 k-points): 92 s on 4 vCPUs (Intel Xeon).", "BoltzTraP2, band interpolation and Boltzmann transport, 3 runs (8 atoms, 8 bands): from 11 s (302 irreducible k-points) to 13 s (168 irreducible k-points) on 4 vCPUs (AMD EPYC), summing to 36 s.", "BoltzTraP2, band interpolation and search for valleys (8 atoms, 8 bands, 116 irreducible k-points): 2 s on 4 vCPUs (AMD EPYC).", "Together these used 21 vCPU-minutes."]}}